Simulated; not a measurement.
{"formula": "CaF2", "space_group": "Fm-3m", "property": "relaxed structure and ground state", "method": {"name": "PBEsol", "program": "VASP 6.6.1", "in_general": "The crystal is relaxed with density functional theory in VASP, a plane-wave PAW code, using PBEsol, a GGA functional, with spin. DFT starts from a learned potential's guess (PET-MAD or PET-OMat) where that lies near the starting structure, and from the starting structure too where the guess goes far. A few collinear magnetic orders are tried wherever a moment survives, and the relaxation keeps the starting symmetry unless such an order lowers it. All this is at 0 K, for perfectly ordered crystals, without zero-point energy, spin–orbit coupling, a Hubbard U or long-range dispersion forces. VASP gives the energies, forces and stresses, and our own optimiser moves the atoms and the cell, with the stress corrected for the finite cutoff."}, "values": {"volume_Å3_per_atom": 13.23, "density_g_per_cm3": 3.27, "formation_energy_eV_per_atom": -3.96, "band_gap_eV": 7.26, "least_direct_gap_eV": 7.52, "magnetic_order": "none"}, "structure": {"cell": {"a": 5.415}, "sites": [["Ca", "4a", 0, 0, 0], ["F", "8c", 0.25, 0.25, 0.25]], "relaxed_in": "PBEsol", "starting_structure": "a measured one from the Crystallography Open Database", "before_relaxation": {"space_group": "Fm-3m", "cell": {"a": 5.463}, "sites": [["Ca", "4a", 0, 0, 0], ["F", "8c", 0.25, 0.25, 0.25]]}}, "measured": ["Measured at 298 K: a = 5.463 Å (Schreyer et al., Journal of Applied Crystallography, 2014; COD 2300449). The relaxed volume is 2.6% smaller."], "notes_on_the_results": {"notes": ["Relaxed CaF₂: space group Fm-3m, 3 atoms in the primitive cell, 13.23 Å³ per atom, 3.27 g/cm³", "Neighbours: Ca has 8 F at 2.34 Å [CaF₈ cube]. F has 4 Ca at 2.34 Å. The shortest Ca–Ca distance is 3.83 Å.", "Formation energy: −3.960 eV per atom, from fcc Ca (space group Fm-3m) and F₂ molecules.", "Magnetism: no moments survive from a start with parallel spins.", "Band gap (PBEsol): 7.26 eV, indirect, from X to Γ. The least direct gap is 7.52 eV, at Γ."]}, "run_times": {"this_calculation": ["VASP, PBEsol single point, 2 runs (3 atoms): 6 s (8×8×8 k-mesh) and 9 s (5×5×5 k-mesh, spin-polarised, light settings) on 16 vCPUs (AMD EPYC).", "The learned potential PET-OMat, finite-difference Hessian to precondition DFT's relaxation (3 atoms): 9 s on 4 vCPUs (AMD EPYC).", "VASP, PBEsol relaxation (3 atoms, 5×5×5 k-mesh, 2 steps): 7 s on 16 vCPUs (AMD EPYC).", "VASP, PBEsol single point with band energies (3 atoms, 6×6×6 k-mesh, bands at 80 k-points): 11 s on 16 vCPUs (AMD EPYC).", "Together these used 9.4 vCPU-minutes."]}}